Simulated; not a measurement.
{"property": "XPS core-level shifts at a defect", "host": "silicon", "formula": "Si", "space_group": "Fd-3m", "defect": "an interstitial Rh", "symbol": "Rh_i(-1)", "charge": -1, "series": ["Core-level shifts of Rh in silicon", "Core-level shifts of the host's atoms around an interstitial guest in silicon"], "method": "Every value is calculated by DFT, and not measured, in the plane-wave PAW program VASP 6.6.1. The cell has 216 sites, on a lattice from r²SCAN in our DFT code, with one mean-value k-point, a cutoff of 320 eV and the PAW files Rh_pv and Si_GW. The start is the lowest state of this charge in an earlier search of many sites, shapes and spins, in r²SCAN and HSE06. Its relaxation is in the meta-GGA r²SCAN, as a closed shell. That state's bonds, charges and core levels are used to choose at most three atoms, within 5.5 Å of the defect. On that structure, r²SCAN, the screened hybrid HSE06 and the GGA PBEsol give each one's binding energy as the difference of two total energies (ΔSCF), without and with a whole core hole. Its electron leaves the cell, the valence electrons relax, and the atoms and the other core electrons are held. The hole has no spin, and there is no spin–orbit coupling. Such an energy holds a constant of the PAW file, so only its shift is given, from a reference in the same supercell. Our own code aligns each cell with the perfect one by its far atoms' core levels, and takes out the potential of a charged defect's images, as Kumagai and Oba's point charges (Phys. Rev. B 89, 195205) in the crystal's calculated static permittivity. The warm-ups start from neutral atoms' density, which in a charged cell draws a harmless warning from VASP's mixer (BRMIX).", "definitions": "A positive shift is to a higher binding energy. It's that between two peaks of one sample, with one Fermi level, in the limit of few defects. A defect that moves the Fermi level also moves all the peaks together, which isn't counted. A charged defect's own potential is counted, with no screening by free carriers or by a nearby defect of the other sign. The initial-state part is from the Kohn–Sham core level in the ground state, and the screening part is the rest, which is negative where the electrons screen the hole better than at the reference. The final state is the one that an SCF with a closed shell reached, and there are no satellites, widths or intensities. Few atoms lie beside a dilute defect, so a shift doesn't show that its peak could be seen. A small v is a vacancy.", "lab_check": "This method missed its lab check, whose mark was a mean miss of 25%. On 36 shifts of a host's atom with one or two known bonds changed, r²SCAN's mean miss was 0.63 eV, or 56% of the measured shifts' mean size (59% in HSE06 and 52% in PBEsol). Of the 34 that were measured at 0.3 eV or more, it gave 33 the right sign and 1 almost no shift, but it gave the smaller shift of Si–H in silicon the wrong sign. All are lines of O, C, Si, Ge or As, so no metal's line was checked, and none was measured at a lone defect in a bulk crystal. They are of the same bond at a surface, at an interface or in a film, where its strain, screening and charge differ. Our shift was too large in 13 of the 14 where our defect was charged (mostly O–H), and too small in 15 of the 22 where it was neutral. On 6 shifts between two forms of a guest, mostly in heavily doped or implanted samples, r²SCAN's mean miss was 2.55 eV (89%), with every sign right. Most of that miss is from two shifts in SiO₂ between forms of opposite charge, which it made about 2.5 times too large.", "known_error": "In our tests in r²SCAN, a cell about twice as large moved 35 shifts at 16 charged defects by a mean 0.02 eV (1.5% of their mean size) and at most 0.08, and 12 shifts at 6 neutral ones by a mean 0.04 eV (6%) and at most 0.15, at a deep defect in silicon. A cutoff of 600 eV with harder PAW files for the light elements moved 20 shifts by a mean 0.01 eV (0.7%). Like atoms' core levels in the perfect cells differ by up to 0.04 eV, and mostly by under 0.01, so a shift of under 0.1 eV means little. Searching 47 defects again, with three times the random moves, found a state that was over 0.1 eV lower at 5 of their 154 stable charges (3%), all in oxides.", "notes": ["With one k-point, atoms that should be alike beside a deep defect in silicon can differ in their places and shifts, and the most shifted of them is the one given. ", "In our tests on a few gas molecules, the frozen core of this PAW file for Si made Si 2p shifts about 10% larger than all-electron ΔSCF's in PySCF with bonds to F or Cl, and about 20% with bonds to O."], "lines": [{"line": "Rh 3d", "atom": "Rh1", "which": "the defect's own Rh", "neighbours_in_r²SCAN": "10 Si at 2.37 to 3.00 Å", "against": "the line of Rh_Si(-1) in the same crystal", "note": "With the hole in the reference the far atoms feel only part of the charge that they do of a hole in the perfect crystal (66% in PBEsol). So some charge may have fallen towards that hole, or another final state may lie close by, and this shift is less sure.", "shift_eV": {"r²SCAN": -0.8, "HSE06": -0.98, "PBEsol": -0.55}, "agreement_between_methods": "The three methods agree on the sign. They span 0.43 eV, or 55% of their mean size.", "parts_in_r²SCAN_eV": {"initial_state": -0.68, "screening": -0.12}, "alignment_and_images_included_in_r²SCAN_eV": 0.05, "reference_sites_in_r²SCAN": [{"neighbours": "4 Si at 2.28 to 2.31 Å"}]}, {"line": "Si 2p", "atom": "Si2", "which": "the Si whose bonds the defect changes most, or one of several such, which is on or near a site of its own, 2.4 Å from the nearest part of the defect", "neighbours_in_r²SCAN": "4 Si at 2.31 to 2.41 Å and 1 Rh at 2.37 Å", "against": "the line of Si in the perfect crystal", "shift_eV": {"r²SCAN": -0.46, "HSE06": -0.48, "PBEsol": -0.44}, "agreement_between_methods": "The three methods agree on the sign. They span 0.04 eV, or 9% of their mean size.", "parts_in_r²SCAN_eV": {"initial_state": -0.38, "screening": -0.08}, "alignment_and_images_included_in_r²SCAN_eV": -0.16, "reference_sites_in_r²SCAN": [{"neighbours": "4 Si at 2.36 Å"}]}], "structure_in_r²SCAN": {"shape": "One Rh lies between the sites, with 10 Si at 2.37 to 3.00 Å.", "largest_force_eV_per_Å": 0.03, "triplet_above_the_closed_shell_at_this_structure_and_k_point_eV": 0.86, "nearest_and_most_shifted_atoms": {"columns": "atom, x, y and z (Å from the defect's middle), and initial-state shift (eV; Rh 3d and Si 2p) from its own site in the perfect crystal, or for one of the defect's own atoms from its reference", "rows": ["Rh1 0.000 0.000 0.000 -0.68", "Si2 -1.174 -1.698 1.174 -0.38", "Si3 -1.170 1.180 -1.702 -0.37", "Si4 1.702 1.180 1.170 -0.37", "Si5 -2.480 -0.241 -0.239 -0.32", "Si6 0.240 -0.241 2.481 -0.32", "Si7 0.240 2.484 -0.240 -0.34", "Si8 1.571 -1.564 -1.571 -0.22", "Si9 0.221 -2.981 -0.220 -0.29", "Si10 0.219 -0.217 -2.985 -0.29", "Si11 2.985 -0.217 -0.219 -0.29", "Si12 -3.834 1.118 1.112 -0.29", "Si13 -1.112 1.118 3.834 -0.29", "Si14 -1.113 3.838 1.114 -0.29", "Si15 -2.476 2.479 2.476 -0.26", "Si16 -3.827 -1.593 -1.599 -0.30", "Si17 1.599 -1.593 3.827 -0.30", "Si18 1.597 3.832 -1.596 -0.30"]}, "references": {"Rh_Si(-1)": "One Rh lies on a 4-fold site of Si, with 4 Si at 2.28 to 2.31 Å."}, "primitive_cell_Å": ["0.0000 2.7221 -2.7221", "-2.7221 -2.7221 0.0000", "0.0000 2.7221 2.7221"], "supercell_matrix": [[-3, -6, -3], [-3, 0, 3], [-3, 0, -3]], "nearest_image_Å": 16.3}, "run_times": ["r²SCAN relaxation in VASP, with core levels and a triplet's single point, 2 runs (216 to 217 atoms): 1,095 to 2,460 s each on 16 vCPUs (AMD EPYC).", "r²SCAN relaxation of the perfect cell in VASP, with core levels and Bader charges (216 atoms): 466 s on 16 vCPUs (AMD EPYC).", "r²SCAN single point in VASP, and its Bader charges in critic2 (216 atoms): 447 s on 16 vCPUs (Intel Xeon).", "r²SCAN single points without a core hole and with each, in VASP, from a semilocal warm-up, 3 runs (216 to 217 atoms): 488 to 839 s each on 16 vCPUs (AMD EPYC, Intel Xeon).", "HSE06 single point without a core hole, in VASP, from a semilocal warm-up, 3 runs (216 to 217 atoms): 916 to 1,365 s each on 16 vCPUs (AMD EPYC).", "HSE06 single point with a core hole, in VASP, from a semilocal warm-up, 4 runs (216 to 217 atoms): 870 to 1,509 s each on 16 vCPUs (AMD EPYC).", "PBEsol single points without a core hole and with each, in VASP, from a semilocal warm-up, 3 runs (216 to 217 atoms): 297 to 681 s each on 16 vCPUs (AMD EPYC, Intel Xeon).", "PBEsol single point without a core hole, in VASP, from a semilocal warm-up (216 atoms): 156 s on 16 vCPUs (AMD EPYC)."]}